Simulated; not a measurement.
{"formula": "SrAg4Ga2", "space_group": "P4_2/mnm", "property": "orbital make-up of the electronic states", "method": {"name": "r²SCAN, with Löwdin's projections of the states", "program": "our DFT code", "known_error": "In our tests on 61 crystals, our DFT code and VASP agreed within 0.05 eV on a centre and 1 point on a share nine times in ten, but another choice of orbitals often changes a share by 10 to 60% of itself, and typically moves a centre by 0.1 eV, or by 0.3 for an early metal's d and 0.7 for a metal's p."}, "notes": ["Our DFT code projects the states on free atoms' orbitals, made orthogonal by Löwdin's method, and our own script averages over energy, so counts and shares are approximate.", "A shell's centre is the mean energy of the middle 80% of its filled states, over all its element's atoms, and its marks are the means around their 10% and 90% points. Its count includes its share of the bonds, so a formally empty shell has one too.", "Energies are from the Fermi level, and states are counted down to −12 eV, or −17 for Ga 4s and Ga 4p. A shell may have gaps between its marks, so its centre is a mean and needn't be a level. Weight in a distant band can pull a mark far out, and the centre too.", "Densities of states are of both spins, and are converged to about 5%, except beside narrow peaks and in dips. Those at the Fermi level are averaged over about 0.1 eV, so beside a steep edge they take in its tail.", "The rest of the states lies in shells that aren't named, such as most elements' outer s, or in no orbital, as between the atoms. Most metals' empty p shells aren't projected on, so their neighbours' counts and shares take in part of that weight.", "The empty d shell of Sr is projected on for the shares, and not for the counts.", "The d shell of Sr is wide enough to take in part of the neighbours' states, so its weight at the Fermi level can be too high."], "caution": "The crystal's structure or ground state is in some doubt; see the notes after the results.", "structure": {"cell": {"a": 8.258, "c": 4.129}, "sites": [["Sr", "2a", 0, 0, 0], ["Ag", "8i", 0.1626, 0.5831, 0], ["Ga", "4f", 0.2816, 0.2816, 0]], "relaxed_in": "r²SCAN", "starting_structure": "a calculated one from the Alexandria database"}, "values": {"filled_shells": {"Ag 4d": {"electrons_per_atom": 9.8, "centre_eV": -5.07, "lower_mark_eV": -6.0, "upper_mark_eV": -4.0}, "Ga 4s": {"electrons_per_atom": 1.5, "centre_eV": -6.46, "lower_mark_eV": -8.3, "upper_mark_eV": -1.7}, "Ga 4p": {"electrons_per_atom": 2.7, "centre_eV": -2.51, "lower_mark_eV": -5.9, "upper_mark_eV": -0.3}}, "states_at_the_fermi_level_per_eV_per_atom": 0.36, "mean_states_per_eV_per_atom_in_ranges_from_the_fermi_level": {"−1.5 to 0 eV": 0.36, "−0.3 to 0 eV": 0.38, "0 to 0.3 eV": 0.36, "0 to 1.5 eV": 0.36}, "shares_at_the_fermi_level_percent": {"Ga 4p": 52, "Sr 4d": 18, "Ag 4d": 10, "Ga 4s": 4, "the rest": 16}, "states_at_the_fermi_level_per_eV_per_atom_of_its_element": {"Sr 4d": 0.46, "Ag 4d": 0.061, "Ga 4s": 0.054, "Ga 4p": 0.67}}, "ground_state": {"method": "r²SCAN", "program": "our DFT code", "energy_above_hull_meV_per_atom": 43, "magnetic_order": "none"}, "notes_on_the_results": {"notes": ["Within 1.5 eV of the Fermi level the density of states, per eV and atom and averaged over about 0.1 eV, is highest (0.51) at +0.75 eV. It stays above half of that from −1.88 to +1.08 eV, which reaches beyond those 1.5 eV. Within 1.5 eV of the Fermi level it is lowest (0.19) at +1.25 eV.", "The remaining notes are on the crystal's structure and ground state.", "Another structure of this formula, one from Alexandria in space group Cmmm, lies 23 meV per atom below the crystal."]}, "run_times": {"this_property": ["Our DFT code, r²SCAN single point with density of states, 2 runs (14 atoms, 225 k-points, 1,024-point k-mesh for the density of states): 29 to 42 s each on 16 vCPUs (Intel Xeon).", "Of these, the runs added for the analysis of the shells (methods run: r²SCAN) used 7.7 vCPU-minutes.", "Of these, the runs added for the analysis of the Fermi level (methods run: r²SCAN) used 11 vCPU-minutes.", "A calculation may also rest on runs that weren't added for it."]}}